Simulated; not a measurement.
{"formula": "K4Ru(NO2)6", "space_group": "R-3", "property": "lattice thermal conductivity", "of": {"temperature_K": 300}, "method": {"name": "the phonons' Boltzmann equation with three-phonon, four-phonon and isotope scattering, and wave-like tunnelling between branches, on forces from r²SCAN", "program": "The DFT code, phono3py 4.13 and FourPhonon 1.3, with our own scripts for the force constants", "known_error": "In our tests near 300 K, some in PBEsol, crystals that were too anharmonic for this method or had imaginary modes came out at 0.3 to 4 times the measured value."}, "notes": ["An element's sites are numbered in the order in which the structure lists them.", "Wavevectors q are in the reciprocal axes of the conventional cell.", "The remaining notes are on the crystal's structure and ground state.", "The gap in r²SCAN is typically 20 to 30% too narrow, by our tests."], "caution": "Some of these results are doubtful; see the notes after them.", "structure": {"cell": {"a": 7.41, "c": 22.289}, "sites": [["K", "6c", 0, 0, 0.1908], ["K", "6c", 0, 0, 0.38], ["Ru", "3a", 0, 0, 0], ["N", "18f", 0.0764, 0.5436, 0.6123], ["O", "18f", 0.0272, 0.7623, 0.7139], ["O", "18f", 0.0218, 0.7501, 0.9028]], "relaxed_in": "r²SCAN", "starting_structure": "a measured one from the Crystallography Open Database"}, "values": {"conductivity_W_per_m_K": null}, "ground_state": {"method": "r²SCAN", "program": "dft", "energy_above_hull_meV_per_atom": 97, "magnetic_order": "none"}, "notes_on_the_results": {"notes": ["The conductivity isn't settled, since the calculation gives its phonons a mean width of 30.5% of their frequencies, counting none as over 100%, which is too wide for the method, whose limit is 8%. That width may be the method's error, since the crystal has stiff bonds, with phonons up to 1398 cm⁻¹, and where such bonds swing, as in a molecular ion, this method can overstate four-phonon scattering. Without four-phonon scattering, whose calculated rates are unsure once they are so high, the mean width would be 4.2%. The fitted force constants give no imaginary phonon.", "The solution itself came to 0.56 W/(m K), as a mean over directions. That and the figures below may be far off, and count as no values. In our tests, crystals that were too anharmonic mostly came out at 0.4 to 0.9 times their measured conductivities, but CuI at 4 times. The force constants were fitted to the forces in 62 randomly displaced supercells, with Born charges found by perturbation theory with r²SCAN.", "By direction, the solution came to 0.59 W/(m K) in the plane of a and b, and 0.49 along c.", "The heat capacity is 1.86 MJ/(m³ K). In displacements as large as classical thermal motion's, the cubic forces are 15% of the harmonic ones. The strongest bonds set that figure, which says little of a loosely held atom. Over all the modes, most of which carry little heat, the phonons' widths are on average 30.5% of their frequencies, and would be 4.2% without four-phonon scattering. Four-phonon collisions make 37% of the scattering of those that carry the heat.", "Half of the heat is carried by phonons below 36 cm⁻¹, and nine tenths below 56, in a spectrum that reaches 1398 and whose widest gap runs from 839 to 1278. Half is carried by free paths of over 5.8 nm, in modes that hold 0.52% of the heat capacity. Half is carried by phonons that are faster than 2.1 km/s, and half by those that live longer than 2.3 ps. These medians follow whichever modes still carry the heat, so more scattering can raise them.", "By frequency, 11% of the heat is carried below 20 cm⁻¹, and from there, in steps of 10 cm⁻¹, the shares are 32, 20, 24, 5, 2, 1 and 0%, with 5% above 90. By branch, counted from the lowest at each wavevector, the first 6 carry 33, 31, 31, 0, 0 and 0%, and the other 63 together 5%.", "These are the 8 modes with the largest shares of the heat on this mesh of 225 wavevectors, each with its number of equivalent wavevectors, its frequency, speed and lifetime, and their joint share: branch 3 at q = (1/5, 0, 0), ×6, 38 cm⁻¹, 3.5 km/s, 2.4 ps, 8.7%; branch 1 at q = (1/5, 0, 0), ×6, 23 cm⁻¹, 2.1 km/s, 5.2 ps, 6.9%; branch 3 at q = (0, 0, 1/3), ×2, 18 cm⁻¹, 3.6 km/s, 12 ps, 6.3%; branch 2 at q = (1/5, 0, 0), ×6, 25 cm⁻¹, 2.3 km/s, 3.2 ps, 5.1%; branch 1 at q = (0, 1/5, 1/3), ×6, 25 cm⁻¹, 2.2 km/s, 4.2 ps, 5.0%; branch 3 at q = (0, 1/5, 1/3), ×6, 40 cm⁻¹, 3.2 km/s, 1.8 ps, 4.7%; branch 3 at q = (1/5, 0, 1/3), ×6, 43 cm⁻¹, 3.3 km/s, 1.7 ps, 4.5%; branch 2 at q = (1/5, 0, 1/3), ×6, 24 cm⁻¹, 2.0 km/s, 4.5 ps, 4.4%. The modes nearest Γ also stand for the longer waves that the mesh misses, so their shares, and those of the lowest frequencies, depend on the mesh. The four-phonon rates are sampled at random, so the lifetime and share of a mode that is scattered mostly that way can be far off.", "It would be 41% higher without four-phonon scattering, the same with one isotope of each element, and the same by relaxation times. Tunnelling between modes gives 60% of it, or 0.33 W/(m K), which is left out of the shares of the heat above. Our own correction for the longest sound waves, which phono3py's mesh samples poorly, gives 8% of the conductivity. In grains of 100 nm, whose walls scatter every phonon, it is 0.54 W/(m K), or 96% as much. That includes 0.33 W/(m K) of tunnelling, which was calculated again with the walls' scattering added to the modes' widths. Of the heat in those grains, tunnelling aside, half is carried below 38 cm⁻¹ and nine tenths below 58, and the lowest three branches carry 93%. With tunnelling, the conductivity within such a grain is 0.57 W/(m K) along a, 0.57 along b and 0.48 along c. Tunnelling isn't calculated again for the mean values without four-phonon scattering and with one isotope of each element, but is held at 0.33 W/(m K).", "By the fitted force constants, the lowest optical mode at Γ is 70 cm⁻¹, with 49% of its kinetic energy on K (43% on K2) and 48% on O (24% on O2 and 24% on O1); and the lowest mode of the waves that double the cell, at q = (0, 0, 3/2), is 34 cm⁻¹, moving the atoms mostly perpendicular to c, with 36% of its kinetic energy on O (24% on O1 and 12% on O2), 32% on K (28% on K2), 18% on Ru and 14% on N. Under 40 cm⁻¹ the fit can be off by tens of cm⁻¹, and can hide a weak instability. A mode can be low because its atoms are heavy, so these shares needn't show which atom is held most loosely.", "At 300 K its phonons are strongly damped. Heat then also shifts their frequencies, which is left out, and can change the value by a third or more. The widths and the four-phonon share may be too high, and the conductivity too low, since the crystal has stiff bonds, with phonons up to 1398 cm⁻¹, and where such bonds swing, as in a molecular ion, this method can overstate four-phonon scattering.", "A separate calculation of its harmonic spectrum, by frozen waves, found no imaginary mode at its own wavevectors."]}, "run_times": {"this_property": ["Drawing of randomly displaced supercells: 2 s on 4 vCPUs (AMD EPYC).", "r²SCAN single point, 66 runs: from 7 s (69 atoms, 4 k-points) to 23 s (115 atoms, 4 k-points) on 16 vCPUs (AMD EPYC), summing to 12 min.", "r²SCAN DFPT permittivity and Born charges with their ground state (23 atoms, 50 k-points, further k-points of its own for the field's response): 20 s on 16 vCPUs (AMD EPYC).", "phono3py and FourPhonon, phonon Boltzmann transport with three-phonon scattering and randomly sampled four-phonon processes, after a fit of force constants to given forces (23 atoms, 225 three-phonon q-points): 3.8 min on 16 vCPUs (AMD EPYC).", "Together these used 4.4 vCPU-hours."]}}